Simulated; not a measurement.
{"formula": "Sr2Zn3", "space_group": "Cmcm", "property": "optical response and colour of a metal", "method": {"name": "r²SCAN", "program": "dft", "known_error": "In our tests on 21 metals, its reflectance near 633 nm missed the measured one by 4 percentage points in the median, but by 19 to 28 in copper, TiN and AuAl₂, and in an earlier test by 38 in VN."}, "notes": ["The spectrum is that of independent particles, without local fields or spin–orbit coupling. The free electrons' damping isn't calculated, but taken as 0.1 eV. The transitions between bands are smeared by 0.1 eV, and their lifetimes, which would smooth peaks and dips, are left out.", "A reflectance is a flat surface's at normal incidence, and the colour is that of its mirror reflection in daylight. They and ε are means over polarisations. The film is free-standing and has that mean ε, and the sunlight is AM1.5G. The sphere is far smaller than the wavelength, and a value for a range is a mean over photon energy.", "The lowest plasmon is taken as the first energy at which ε₁ rises through zero with an ε₂ under 2, or under 5 if that zero is sharp. The strongest peak of energy loss can lie far higher. Over 8 eV ε₁ often grazes zero, so the plasmon can be many eV wide, and another zero could have counted. Its energy hasn't been tested against measurement."], "structure": {"cell": {"a": 4.411, "b": 27.96, "c": 4.491}, "sites": [["Sr", "4c", 0, 0.0681, 0.25], ["Sr", "4c", 0, 0.7983, 0.25], ["Zn", "4c", 0, 0.3847, 0.25], ["Zn", "4c", 0, 0.4768, 0.25], ["Zn", "4c", 0, 0.6628, 0.25]], "relaxed_in": "r²SCAN", "starting_structure": "a calculated one from the Alexandria database"}, "values": {"unscreened_plasma_energy_of_free_electrons_eV": 4.18, "least_unscreened_plasma_energy_over_polarisations_eV": 3.45, "polarisation_of_plasmon_and_onset": "along c", "lowest_plasmon_eV": 10.03, "interband_onset_eV": null, "reflectance_percent": {"450 nm": 63, "550 nm": 71, "633 nm": 70, "650 nm": 70}, "permittivity_at_633_nm": {"ε1": -12, "ε2": 8.9}, "interband_ε2": {"0.5 eV": 77, "0.75 eV": 35, "1 eV": 25, "1.25 eV": 24, "1.5 eV": 16, "2 eV": 8.2, "3 eV": 3.2, "5 eV": 2.8}, "plasmonic_quality_−ε1/ε2_at_633_nm": 1.3, "colour_CIELAB": {"L*": 87, "a*": -2, "b*": 6, "C*": 6}, "sunlight_absorbed_by_an_opaque_piece_percent": 28, "daylight_through_a_10_nm_film_percent": 47, "width_of_hyperbolic_range_eV": 0.0, "absorption_of_a_small_sphere_in_water_um2_per_um3": {"400 to 700 nm": 43, "700 to 1350 nm": 5.8}, "mean_interband_ε2_from_800_to_2500_nm": 30}, "ground_state": {"method": "r²SCAN", "program": "dft", "energy_above_hull_meV_per_atom": 2, "magnetic_order": "none"}, "notes_on_the_results": {"notes": ["The free electrons' plasma energy is 4.18 eV (4.2 along a, 3.4 along b and 4.7 along c). The plasmon is given for light polarised along c, where the crystal conducts best. With the transitions between bands, the lowest plasmon lies at 10.03 eV, where that polarisation's ε₁ rises through zero and ε₂, with the free electrons' part, is 0.42.", "Up to 8 eV, the mean ε₂ of the transitions between bands has a local peak of 3.8 at 3.9 eV. For light polarised along c, the ε₂ of the transitions between bands is already over 1 at 0.3 eV, the lowest energy that is looked at, so no onset is given. A clear window, in which it stays under 1 just above the plasmon, is looked for only where the plasmon lies under 5 eV.", "At 633 nm, by axis, ε is −4.3 + 7.5i along a, −14 + 12i along b and −17 + 6.9i along c. Depending on the polarisation, it reflects 53% along a, 74% along b and 84% along c, a contrast of 31 points.", "Between 0.5 and 5 eV, a small sphere of it in water absorbs with its most prominent peak at 3.03 eV, where its cross-section for each volume is 112 μm² per μm³ and ε is −3.3 + 1.7i for the polarisation that absorbs most. The sphere's plasmon needs ε₁ near −3.5 and a small ε₂.", "From 4.16 eV to 5.99 eV, ε₁ is negative for one polarisation and positive for another. But to count as hyperbolic it has to be larger in size than ε₂ in both, and no such range is 0.05 eV wide. Within that stretch it comes nearest at 5.04 eV, where ε is 0.94 + 3.6i along a, −0.75 + 2.5i along b and −0.84 + 2.6i along c."]}, "run_times": {"this_property": ["r²SCAN single point with independent-particle optics (10 atoms, 200 k-points, 156 bands, k·p interpolation between the k-points): 2.2 min on 4 vCPUs (AMD EPYC)."]}}